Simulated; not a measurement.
{"formula": "Tl(HF)2(AsF6)F2", "space_group": "P2_1/c", "property": "electric field gradients and quadrupole couplings", "method": {"name": "r²SCAN+rVV10", "program": "dft", "known_error": "In our tests on 74 crystals, 83 quadrupole couplings of various elements lay typically 10% from the measured ones, and within 25% four times in five, though small ones can be far off."}, "notes": ["The gradients are for atoms at rest. Vzz is the tensor's principal value of largest size. A coupling is the size of eQVzz/h, for the isotope's tabulated quadrupole moment Q (Stone, IAEA, INDC(NDS)-0833, 2021). A site's number counts its element's sites in the structure's order.", "Spin–orbit coupling is left out, which can move the gradients at and beside Tl. In our tests it moved some heavy elements' by next to nothing, and Bi's in Bi₂Se₃ by over half.", "We haven't compared a gradient at Tl with measurement, so the known error doesn't cover it.", "Our tests had no ²H.", "The remaining notes are on the crystal's structure and ground state.", "The gap of a halide in r²SCAN+rVV10 is typically 25 to 35% too narrow, by our tests."], "structure": {"cell": {"a": 5.613, "b": 5.45, "c": 21.682, "beta": 94.58}, "sites": [["Tl", "4e", 0.2429, 0.1313, 0.224], ["As", "4e", 0.4949, 0.7207, 0.1], ["H", "4e", -0.0071, 0.2207, 0.1012], ["H", "4e", 0.0945, 0.7822, 0.4891], ["F", "4e", 0.0342, 0.6569, 0.3573], ["F", "4e", 0.0298, 0.1853, 0.5427], ["F", "4e", 0.0695, 0.036, 0.7463], ["F", "4e", 0.2581, 0.699, 0.5463], ["F", "4e", 0.2906, 0.5817, 0.1449], ["F", "4e", 0.2775, 0.1661, 0.3413], ["F", "4e", 0.3098, 0.1231, 0.9419], ["F", "4e", 0.4358, 0.4948, 0.6389], ["F", "4e", 0.4231, 0.6908, 0.7615], ["F", "4e", 0.4521, 0.5511, 0.9355]], "relaxed_in": "r²SCAN+rVV10", "starting_structure": "a measured one from the Crystallography Open Database"}, "values": {"sites": {"Tl": {"Vzz_1e21_V_per_m2": 21.9, "asymmetry": 0.54}, "As": {"Vzz_1e21_V_per_m2": -4.68, "asymmetry": 0.26, "Vzz_axis": "towards a neighbouring F", "isotope": "75As", "quadrupole_coupling_size_MHz": 35.2, "highest_NQR_line_MHz": 17.8}, "H1": {"Vzz_1e21_V_per_m2": 2.42, "asymmetry": 0.07, "isotope": "2H", "quadrupole_coupling_size_MHz": 0.167, "highest_NQR_line_MHz": 0.128}, "H2": {"Vzz_1e21_V_per_m2": 3.4, "asymmetry": 0.03, "isotope": "2H", "quadrupole_coupling_size_MHz": 0.235, "highest_NQR_line_MHz": 0.178}, "F1": {"Vzz_1e21_V_per_m2": 18.4, "asymmetry": 0.44}, "F2": {"Vzz_1e21_V_per_m2": 20.8, "asymmetry": 0.35}, "F3": {"Vzz_1e21_V_per_m2": 17.4, "asymmetry": 0.25}, "F4": {"Vzz_1e21_V_per_m2": 20.4, "asymmetry": 0.14}, "F5": {"Vzz_1e21_V_per_m2": 20.2, "asymmetry": 0.07}, "F6": {"Vzz_1e21_V_per_m2": 19.6, "asymmetry": 0.16}, "F7": {"Vzz_1e21_V_per_m2": 21.7, "asymmetry": 0.02}, "F8": {"Vzz_1e21_V_per_m2": 19.0, "asymmetry": 0.22}, "F9": {"Vzz_1e21_V_per_m2": 17.4, "asymmetry": 0.25}, "F10": {"Vzz_1e21_V_per_m2": 21.0, "asymmetry": 0.04}}}, "ground_state": {"method": "r²SCAN+rVV10", "program": "dft", "energy_above_hull_meV_per_atom": 0, "magnetic_order": "none"}, "notes_on_the_results": {"notes": ["By Löwdin's projections, As's p orbital along the axis of Vzz holds 0.56 electrons, and the two across it 0.56 each on average. These counts move charge from anions to cations, so they compare only between sites with like neighbours, and to about 0.03 electron. In our tests an imbalance of under 0.2 electron followed the gradient poorly.", "The remaining notes are on the crystal's structure and ground state.", "Its volume ends 6% smaller than in the measured structure from which it began. The calculation leaves out thermal and zero-point expansion."]}, "run_times": {"this_property": ["r²SCAN+rVV10 single point with electric field gradients (56 atoms, 64 k-points): 33 s on 16 vCPUs (AMD EPYC).", "r²SCAN+rVV10 single point (56 atoms, 64 k-points): 68 s on 16 vCPUs (Intel Xeon).", "Together these used 27 vCPU-minutes."]}}